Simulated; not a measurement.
{"step": "CH3CH(CH3)OH* → CH3CH(CH3)O* + H*", "face": "Al₃Ti(110)", "about": "Part of a network of reactions for the thermal atomic layer deposition of Al3Ti on itself. The slab was cut from the crystal at rev-vdW-DF2's lattice (a = 3.833, c = 8.610 Å), and is 8.1 Å thick, with its lowest 57% of atoms held and Al outermost. In rev-vdW-DF2 it had the lowest surface energy of 23 endings of 9 low-index faces that aren't polar, each in its smallest cell, at chemical potentials midway between those of the film's equilibria with its two neighbouring solids. In rev-vdW-DF2's tests of this slab with Cl, CO and an adatom, a finer k-mesh than the energies' moved an energy of adsorption by up to 0.03 eV (1.9%), a wider cell (where the site was the same) by 0.007 eV (0.5%), and more held layers by 0.07 eV (4.5%), where the percentages are of those energies' mean size.", "method": "Plane-wave PAW DFT in our DFT code. rev-vdW-DF2 made the structures and vibrations, from starts that learned potentials proposed, and r²SCAN+rVV10, optB88-vdW and RPBE are single points on those structures. optB88-vdW is close kin to rev-vdW-DF2, so their agreement shows little, and RPBE has no dispersion, so it binds large fragments too weakly. A star marks what is adsorbed. Each fragment is alone in its cell on a clean face, where a film that grows is crowded and rough. Energies are electronic, with no zero-point energy unless they say so. The slab is Al66Ti18, with its lowest 48 atoms held, in a cell of 1.40 nm² by 27.5 Å, with a dipole correction. Its k-mesh is 2×2 shifted for structures and 3×3 shifted for energies, which are extrapolated from a Gaussian smearing of 0.2 eV. Each energy had a search for lower electronic states. rev-vdW-DF2's also tested for a magnet, and the other methods have spin only where it found one. Wavenumbers are with the slab held still, so by the reduced mass the stretch of a bond to one of its atoms is too low, by up to about half where that atom is much the lighter. Reactants and products are each at their lowest found, and apart, from runs that aren't among those timed here. Free molecules and solids were relaxed in rev-vdW-DF2 too, in cells and meshes of their own, and each method has one cutoff for them and the slab. Atoms count as bonded within 1.22 times the sum of their covalent radii plus 0.1 Å, and hollows of different stacking aren't told apart.", "search": "The learned potential PET-MAD began 18 scans and 40 guesses with the bonds half made, and refined the lowest, which it also tried at 24 other places. Another learned potential climbed from 32 copies of the lowest tops. DFT tried 4 of the lowest paths, and a lower one may exist. Moves between sites and conformers are taken to be faster than the step. One calculator jumped between all these structures, which is the likely cause of any warning on its trajectory's energy.", "known_errors": ["Against 15 barriers of small molecules on Ru, Rh, Ir and NiAl, derived from measurements (three are those of functionals that match molecular beams, one of them RPBE), the mean absolute error was 0.41 eV (46% of the mean size) in rev-vdW-DF2, 0.50 (55%) in r²SCAN+rVV10, 0.35 (39%) in optB88-vdW and 0.16 (18%) in RPBE. On average rev-vdW-DF2 put the 7 from the gas 0.56 eV (77%) too low, the 5 splittings on the surface 0.29 eV (31%) too low and the 3 recombinations 0.28 eV (22%) too high. In rev-vdW-DF2, 29 differences between them of over 0.2 eV (0.87 on average) were 58% off, and 86% had the right sign. So rev-vdW-DF2 missed our pass mark (0.2 eV and 25%, with differences under 50% off and 85% right in sign). RPBE met it. Trends between faces are barely tested. No measured case had a halogen, a precursor or a large ligand, or was on Mo or a silicide.", "A random 162 steps were searched again on PET-MAD alone, about three times as hard and from another seed. In rev-vdW-DF2 its top was over 0.1 eV lower (about 14% of a typical barrier) in 24, and that much higher in 11. Only 10 of the lower ones were converged saddles that lead to the products, and those were at most 0.5 eV lower.", "As a test of the program alone, VASP made r²SCAN+rVV10 single points on the same structures for 1099 steps of smaller fragments without spin. Its barriers differed from our DFT code's by a mean 0.004 eV (0.6% of their mean size), and by at most 0.03."], "outcome": "The top is a saddle that was converged on DFT's forces, with a negative curvature along its mode. DFT relaxations from its two sides gave the structures before and after it. Those could stop at 0.05 eV/Å, so either may be a shelf and no true minimum.", "top_above_the_reactants_eV": {"rev-vdW-DF2": 0.59, "r²SCAN+rVV10": 0.68, "optB88-vdW": 0.59, "RPBE": 0.7, "range": "0.11 eV, 17% of their mean size (0.09 eV without RPBE)"}, "top_above_the_free_molecule_eV": {"rev-vdW-DF2": -0.24, "r²SCAN+rVV10": -0.24, "optB88-vdW": -0.3, "RPBE": 0.47, "range": "0.77 eV, 246% of their mean size (0.06 eV without RPBE)", "signs": "differ, but only by RPBE's"}, "reaction_energy_eV": {"rev-vdW-DF2": -0.88, "r²SCAN+rVV10": -0.88, "optB88-vdW": -0.94, "RPBE": -0.6, "range": "0.34 eV, 41% of their mean size (0.06 eV without RPBE)", "signs": "agree"}, "rates": {"about": "By transition-state theory, at kT/h over the highest in free energy of the top and the two sides, with no tunnelling, diffusion or count of equivalent paths. Where two fragments meet, a constant is per site, and is to be multiplied by both coverages. The adsorbate's atoms vibrate harmonically on a rigid slab, with imaginary modes and those under 50 cm⁻¹ raised to that, which understates the entropy of what is loosely bound.", "°C": [200, 300, 400], "forward": {"rev-vdW-DF2_zero_point_change_to_the_top_eV": -0.2, "rev-vdW-DF2_prefactor_over_the_top_at_300_°C_per_s": "3.9e+12", "log10_rate_constant_per_s": {"rev-vdW-DF2": [8.4, 9.2, 9.7], "r²SCAN+rVV10": [7.4, 8.4, 9.0], "optB88-vdW": [8.4, 9.2, 9.7], "RPBE": [7.2, 8.2, 8.9], "range": [1.2, 1.0, 0.8], "range_without_RPBE": [1.0, 0.8, 0.7]}}, "backward": {"rev-vdW-DF2_zero_point_change_to_the_top_eV": -0.07, "rev-vdW-DF2_prefactor_over_the_top_at_300_°C_per_s": "2.6e+13", "log10_rate_constant_per_s": {"rev-vdW-DF2": [-1.6, 1.1, 3.0], "r²SCAN+rVV10": [-2.5, 0.3, 2.3], "optB88-vdW": [-2.2, 0.6, 2.6], "RPBE": [0.2, 2.6, 4.3], "range": [2.7, 2.3, 2.0], "range_without_RPBE": [0.9, 0.8, 0.7]}}, "from_the_gas": {"about": "Of an ideal gas that is trapped at every collision, and then either leaves or takes this step, on 15 sites a nm².", "collisions_per_site_and_s_at_10_Pa": [10000.0, 9500.0, 8700.0], "log10_chance_per_collision": {"rev-vdW-DF2": [-0.3, -0.6, -1.0], "r²SCAN+rVV10": [-0.3, -0.6, -1.0], "optB88-vdW": [-0.1, -0.3, -0.6], "RPBE": [-7.5, -6.8, -6.2], "range": [7.4, 6.5, 5.6], "range_without_RPBE": [0.2, 0.3, 0.4]}}}, "in_rev-vdW-DF2": {"apart": {"CH3CH(CH3)OH*": "O to 1 Al", "CH3CH(CH3)O*": "O to 2 Al", "H*": "H to 2 Al and 1 Ti"}, "along_the_path": {"before": {"eV_against_the_top_on_the_structures_mesh": -0.56, "parting_O11–H12_Å": 0.99, "bonded": "O to 1 Al"}, "top": {"eV_against_the_top_on_the_structures_mesh": 0.0, "parting_O11–H12_Å": 1.32, "bonded": "O to 1 Al; H to 2 Al"}, "after": {"eV_against_the_top_on_the_structures_mesh": -1.43, "parting_O11–H12_Å": 2.19, "bonded": "O to 2 Al; H to 1 Al and 1 Ti"}}, "at_the_top": {"bonds_to_the_slab_Å": {"O11–Al(s)": [1.87], "H12–Al(s)": [2.02, 2.02]}, "own_bonds_Å": {"C1–C5": 1.52, "C5–C7": 1.52, "C5–O11": 1.45}, "bader_charge_e": -0.93, "bader_charges_e": {"C1": 0.03, "C5": 0.46, "C7": 0.03, "O11": -1.22}, "work_function_eV": {"clean": 4.3, "with_it": 4.01}, "largest_move_of_a_slab_atom_Å": 0.19, "wavenumbers_cm-1": "1302i 37 54 60 120 151 215 227 272 388 429 534 674 808 901 905 919 1077 1108 1150 1163 1308 1322 1348 1364 1424 1428 1438 1451 2856 2935 2944 2999 3011 3012 3018", "structure_Å": "C1 0.00 0.00 3.58; H2 -0.72 -0.50 2.92; H3 0.56 -0.77 4.13; H4 -0.56 0.61 4.31; C5 0.95 0.88 2.79; H6 0.37 1.64 2.22; C7 1.99 1.57 3.66; H8 2.60 0.82 4.19; H9 1.50 2.21 4.40; H10 2.66 2.19 3.04; O11 1.65 0.04 1.82; H12 2.52 0.59 0.98; Al(s) 1.05 -0.51 0.14; Al(s) 3.93 -0.41 -0.06"}}, "notes": ["No barrier was sought between the gas and its adsorbed state."], "run_times": ["a search for a fragment's poses with the learned potential PET-MAD (96 atoms): 518 s on 16 vCPUs (AMD EPYC).", "a search for a step's saddles with the learned potential PET-MAD (96 atoms): 1,216 s on 16 vCPUs (AMD EPYC).", "rev-vdW-DF2 search for a saddle and its ends in our DFT code, with the learned potential PET-MAD choosing the steps, 2 runs (96 atoms): 686 to 821 s each on 16 vCPUs (AMD EPYC).", "rev-vdW-DF2 relaxation of a slab in our DFT code (84 atoms): 22 s on 16 vCPUs (AMD EPYC).", "rev-vdW-DF2 single point on a slab in our DFT code, with a search for lower electronic states, 3 runs (84 to 96 atoms): 15 to 264 s each on 16 vCPUs (AMD EPYC).", "r²SCAN+rVV10 single point on a slab in our DFT code, with a search for lower electronic states, 2 runs (84 to 96 atoms): 85 to 173 s each on 16 vCPUs (AMD EPYC).", "optB88-vdW single point on a slab in our DFT code, with a search for lower electronic states, 2 runs (84 to 96 atoms): 29 to 77 s each on 16 vCPUs (AMD EPYC, Intel Xeon).", "RPBE single point on a slab in our DFT code, with a search for lower electronic states, 2 runs (84 to 96 atoms): 21 to 53 s each on 16 vCPUs (AMD EPYC, Intel Xeon).", "searches for saddles and their ends with a learned potential, and not DFT (96 atoms): 18 s on one shared H100.", "rev-vdW-DF2 force constants of an adsorbate by finite differences in our DFT code, 2 runs (96 atoms): 570 to 1,645 s each on 16 vCPUs (AMD EPYC, Intel Xeon)."]}